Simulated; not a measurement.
{"formula": "Rh5AgIn4", "space_group": "P4/mmm", "property": "plasma frequency and Fermi velocity", "method": {"name": "r²SCAN", "program": "The DFT code and BoltzTraP2 26.3.1", "known_error": "In our tests on 28 metals, its plasma frequencies missed the measured ones by 13% in the median and were mostly too high, most of all in the magnets Fe and FeSn, at 1.7 and 2.6 times the measured."}, "notes": ["BoltzTraP2 interpolated the bands from 1995 irreducible k-points. The sums over the Fermi surface are at 300 K, without spin–orbit coupling. The plasma frequency is Drude's, unscreened. All electrons are taken to have one mean free path λ, which isn't calculated. Correlations that make electrons heavier are left out."], "values": {"plasma_frequency_eV": 4.08, "rms_fermi_velocity_1e5_m_per_s": 5.89, "resistivity_times_mean_free_path_1e-16_ohm_m2": 19.4, "lowest_plasma_frequency_eV": 3.54, "highest_plasma_frequency_eV": 4.32, "resistivity_times_mean_free_path_along_best_axis_1e-16_ohm_m2": 17.0, "resistivity_times_mean_free_path_along_worst_axis_1e-16_ohm_m2": 26.7}, "structure": {"cell": {"a": 3.201, "c": 15.885}, "sites": [["Rh", "1a", 0, 0, 0], ["Rh", "2g", 0, 0, 0.1996], ["Rh", "2g", 0, 0, 0.3969], ["Ag", "1d", 0.5, 0.5, 0.5], ["In", "2h", 0.5, 0.5, 0.1015], ["In", "2h", 0.5, 0.5, 0.3054]], "relaxed_in": "r²SCAN", "starting_structure": "a calculated one from the Alexandria database"}, "ground_state": {"method": "r²SCAN", "program": "dft", "energy_above_hull_meV_per_atom": 40, "magnetic_order": "none"}, "notes_on_the_results": {"notes": ["The plasma frequency is 4.32 eV in the ab plane and 3.54 along c, with a root mean square of 4.08. On their own k-mesh, these sums have 0.30 states per eV and atom at the Fermi level.", "The resistivity times λ is 17.0 × 10⁻¹⁶ Ω m² in the ab plane and 26.7 along c, with a harmonic mean of 19.4."]}, "run_times": {"this_property": ["r²SCAN single point with band energies (10 atoms, 288 k-points, bands at 57 k-points): 16 s on 4 vCPUs (AMD EPYC).", "r²SCAN single point with band energies, 9 runs (10 atoms, 288 k-points): from 12 s (bands at 132 k-points) to 27 s (bands at 997 k-points) on 16 vCPUs (AMD EPYC), summing to 3.1 min.", "BoltzTraP2, band interpolation and Boltzmann transport, 5 runs (10 atoms): from 5 s (14 bands, 57 irreducible k-points) to 36 s (14 bands, 1,995 irreducible k-points) on 4 vCPUs (AMD EPYC), summing to 63 s.", "Together these used 54 vCPU-minutes."]}}